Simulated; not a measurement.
{"formula": "WMnCo", "space_group": "Imma", "property": "orbital make-up of the electronic states", "method": {"name": "r²SCAN, with Löwdin's projections of the states", "program": "our DFT code", "known_error": "In our tests on 61 crystals, our DFT code and VASP agreed within 0.05 eV on a centre and 1 point on a share nine times in ten, but another choice of orbitals often changes a share by 10 to 60% of itself, and typically moves a centre by 0.1 eV, or by 0.3 for an early metal's d and 0.7 for a metal's p."}, "notes": ["Our DFT code projects the states on free atoms' orbitals, made orthogonal by Löwdin's method, and our own script averages over energy, so counts and shares are approximate.", "A shell's centre is the mean energy of the middle 80% of its filled states, over all its element's atoms, and its marks are the means around their 10% and 90% points. Its count includes its share of the bonds, so a formally empty shell has one too.", "Energies are from the Fermi level, and states are counted down to −12 eV, or −17 for W 5d. A shell may have gaps between its marks, so its centre is a mean and needn't be a level. Weight in a distant band can pull a mark far out, and the centre too.", "Densities of states are of both spins, and are converged to about 5%, except beside narrow peaks and in dips. Those at the Fermi level are averaged over about 0.1 eV, so beside a steep edge they take in its tail.", "The rest of the states lies in shells that aren't named, such as most elements' outer s, or in no orbital, as between the atoms. Most metals' empty p shells aren't projected on, so their neighbours' counts and shares take in part of that weight.", "These states are calculated without spin–orbit coupling, which would split W 5d.", "The remaining notes are on the crystal's structure and ground state.", "r²SCAN puts the magnetic metals Cr, Fe and Co too low in energy beside many of their compounds, so one that has been made can seem unstable, most of all where that element is among its competing phases.", "r²SCAN can give a metal moments that are too large, or that the real one lacks, and can choose the wrong order."], "structure": {"cell": {"a": 4.673, "b": 4.79, "c": 6.683}, "sites": [["W", "4e", 0, 0.25, 0.6281], ["Mn", "4c", 0.25, 0.25, 0.25], ["Co", "4a", 0, 0, 0]], "relaxed_in": "r²SCAN", "starting_structure": "a calculated one from the Alexandria database"}, "values": {"filled_shells": {"W 5d": {"electrons_per_atom": 5.1, "centre_eV": -2.75, "lower_mark_eV": -5.2, "upper_mark_eV": -0.6}, "Mn 3d": {"electrons_per_atom": 5.7, "centre_eV": -3.05, "lower_mark_eV": -5.0, "upper_mark_eV": -0.9}, "Co 3d": {"electrons_per_atom": 7.8, "centre_eV": -2.37, "lower_mark_eV": -4.4, "upper_mark_eV": -0.7}}, "states_at_the_fermi_level_per_eV_per_atom": 0.57, "mean_states_per_eV_per_atom_in_ranges_from_the_fermi_level": {"−1.5 to 0 eV": 1.17, "−0.3 to 0 eV": 0.61, "0 to 0.3 eV": 0.57, "0 to 1.5 eV": 1.03}, "shares_at_the_fermi_level_percent": {"W 5d": 36, "Co 3d": 35, "Mn 3d": 18, "the rest": 10}, "states_at_the_fermi_level_per_eV_per_atom_of_its_element": {"W 5d": 0.61, "Mn 3d": 0.31, "Co 3d": 0.6}}, "ground_state": {"method": "r²SCAN", "program": "our DFT code", "energy_above_hull_meV_per_atom": 188, "magnetic_order": "antiferromagnetic"}, "notes_on_the_results": {"notes": ["Within 1.5 eV of the Fermi level the density of states, per eV and atom and averaged over about 0.1 eV, is highest (1.74) at −1.45 eV. It stays above half of that from −1.73 to −0.33 eV, which reaches beyond those 1.5 eV. Within 1.5 eV of the Fermi level it is lowest (0.55) at −0.05 eV.", "The remaining notes are on the crystal's structure and ground state.", "The crystal's relaxation began in space group Ima2 with 6 atoms in the primitive cell, and ended within 0.03 Å of the higher symmetry of space group Imma."]}, "run_times": {"this_property": ["Our DFT code, r²SCAN single point with density of states (6 atoms, 9×9×9 k-mesh, 17×17×17 k-mesh for the density of states, spin-polarised): 44 s on 16 vCPUs (AMD EPYC)."]}}